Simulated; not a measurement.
{"formula": "Ca4PdPt", "space_group": "P4/mmm", "property": "Bader charges", "method": {"name": "r²SCAN, with Bader's analysis of the density", "program": "our DFT code", "known_error": "In our tests on over 100 crystals, our DFT code's and VASP's mean charges of an element differed by 0.01 e in the median, and by about 0.3 e at most, in perchlorates, where our DFT code's match a calculation with all the electrons."}, "notes": ["A Bader charge is not an oxidation state: in a salt it's usually smaller, and in an alloy it also counts how the atoms share the space.", "Our own script averages the atoms' charges, and gives any maximum of the density on a bond between two like atoms of a non-metal or metalloid to those atoms.", "Electrons between the atoms, as in an electride, count as an atom's unless the density has a maximum there.", "The values leave out spin–orbit coupling."], "values": {"mean_charges_e": {"Ca": 1.26, "Pd": -2.41, "Pt": -2.62}, "mean_basin_volumes_Å3": {"Ca": 17.0, "Pd": 50.4, "Pt": 51.8}}, "structure": {"cell": {"a": 4.935, "c": 6.986}, "sites": [["Ca", "4i", 0, 0.5, 0.253], ["Pd", "1a", 0, 0, 0], ["Pt", "1d", 0.5, 0.5, 0.5]], "relaxed_in": "r²SCAN", "starting_structure": "a calculated one from the Alexandria database"}, "ground_state": {"method": "r²SCAN", "program": "our DFT code", "energy_above_hull_meV_per_atom": 46, "magnetic_order": "none"}, "run_times": {"this_property": ["Our DFT code, r²SCAN single point with Bader charges (6 atoms, 490 k-points): 11 s on 4 vCPUs (AMD EPYC)."]}}